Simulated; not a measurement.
{"formula": "CsAg(NO3)2", "space_group": "C2/m", "property": "phonon spectrum", "method": {"name": "harmonic phonons by finite displacements in r²SCAN", "program": "The DFT code for the forces and phonopy 4.13 for the interpolation, with our own scripts for the force constants and sums", "known_error": "In our tests of r²SCAN on insulators without moments, the highest optical frequency at Γ, without any longitudinal shift, was typically 1.3% from the measured one (91 crystals) and the entropy at 298 K 1.2% (62), with nine in ten within about 6 and 4%, but one soft polar mode was 30% too low."}, "notes": ["The force constants are from frozen waves at 6 distinct wavevectors, on a superlattice that is at least 10 Å across.", "The LO–TO splitting is from Born charges and ε∞ found by perturbation theory with r²SCAN.", "The optical frequencies at Γ are without the shift of the longitudinal modes.", "The sums over the modes are given whether or not the crystal survives to each temperature, and leave out anharmonicity and thermal expansion.", "An instability between the calculated wavevectors could be missed, as could a weak one to a uniform strain.", "The Debye temperature is that of a Debye spectrum with the same mean frequency, and can lie far from the usual one, which rests on the sound waves.", "The dispersion's lines are in the reciprocal axes of the conventional cell, and run from Γ up to the wave that doubles the primitive cell. A point with * is interpolated, which is least sure for the lowest branches, and can make a real mode imaginary. At ζ = 0 the longitudinal modes have their shift for that direction.", "Wavevectors q are in the reciprocal axes of the conventional cell.", "The remaining notes are on the crystal's structure and ground state.", "r²SCAN puts Cu's and Ag's filled d levels too high, so such a compound's gap is typically 0.8 to 1.5 eV too narrow, and can close."], "caution": "Some of these results are doubtful; see the notes after them.", "structure": {"cell": {"a": 20.633, "b": 5.572, "c": 5.496, "beta": 96.13}, "sites": [["Cs", "4i", 0.0905, 0, 0.286], ["Ag", "4i", 0.3213, 0, 0.1796], ["N", "4i", 0.2597, 0, 0.6617], ["N", "4i", 0.4611, 0, 0.2344], ["O", "4i", 0.2186, 0, 0.8127], ["O", "4i", 0.2408, 0, 0.436], ["O", "4i", 0.3196, 0, 0.7322], ["O", "4i", 0.4786, 0, 0.7414], ["O", "8j", 0.0702, 0.3051, 0.7781]], "relaxed_in": "r²SCAN", "starting_structure": "a calculated one from the Materials Project"}, "values": {"has_imaginary_modes": null, "highest_frequency_cm-1": 1516, "optical_frequencies_at_gamma_cm-1": [28, 29, 32, 34, 44, 46, 49, 50, 61, 68, 70, 73, 75, 75, 77, 102, 119, 123, 133, 134, 136, 140, 141, 150, 156, 160, 171, 179, 187, 196, 200, 238, 239, 720, 721, 726, 726, 732, 733, 734, 734, 802, 806, 813, 821, 1068, 1069, 1072, 1073, 1322, 1334, 1349, 1353, 1381, 1390, 1448, 1491], "highest_longitudinal_frequency_at_gamma_cm-1": 1516, "frequencies_at_zone_boundary_cm-1": {"q = (1, 0, 0)": [11, 14, 16, 21, 37, 41, 42, 44, 44, 51, 54, 59, 63, 71, 72, 74, 76, 77, 102, 118, 121, 133, 134, 138, 139, 150, 153, 155, 159, 174, 180, 189, 202, 208, 238, 239, 720, 721, 726, 726, 732, 733, 734, 735, 802, 806, 813, 821, 1068, 1069, 1072, 1073, 1322, 1334, 1349, 1355, 1382, 1434, 1448, 1516], "q = (1/2, 1/2, 1/2)": [25, 28, 35, 37, 42, 43, 49, 50, 63, 65, 67, 69, 80, 80, 88, 88, 91, 91, 118, 118, 125, 126, 129, 131, 154, 156, 160, 162, 172, 173, 202, 203, 207, 207, 220, 220, 721, 721, 724, 724, 730, 730, 734, 734, 804, 804, 818, 818, 1068, 1068, 1072, 1072, 1340, 1341, 1359, 1361, 1392, 1393, 1442, 1442], "q = (0, 0, 1/2)": [26, 26, 32, 33, 38, 42, 47, 49, 57, 58, 58, 70, 73, 73, 76, 78, 84, 90, 119, 120, 126, 128, 131, 138, 145, 145, 160, 164, 171, 172, 172, 206, 207, 217, 220, 239, 720, 720, 724, 724, 730, 731, 734, 734, 802, 806, 819, 819, 1068, 1069, 1072, 1072, 1329, 1329, 1358, 1369, 1387, 1423, 1453, 1455], "q = (1, 0, 1/2)": [26, 31, 40, 41, 42, 42, 44, 44, 54, 54, 59, 70, 73, 74, 76, 76, 85, 90, 117, 119, 128, 130, 132, 136, 144, 145, 153, 163, 170, 172, 175, 207, 208, 219, 220, 239, 720, 720, 724, 724, 730, 731, 734, 734, 802, 806, 819, 819, 1068, 1069, 1072, 1072, 1329, 1329, 1360, 1366, 1391, 1418, 1451, 1460], "q = (1/2, 1/2, 0)": [29, 29, 34, 35, 37, 37, 38, 45, 54, 60, 62, 65, 65, 69, 78, 91, 94, 98, 101, 118, 125, 129, 134, 134, 140, 148, 150, 154, 175, 180, 188, 196, 196, 200, 200, 238, 721, 722, 726, 726, 731, 733, 734, 734, 805, 805, 813, 821, 1068, 1068, 1072, 1072, 1341, 1348, 1349, 1368, 1385, 1391, 1444, 1453]}, "dispersion_cm-1": {"(ζ, 0, 0)": {"ζ = 0": [0, 0, 0, 28, 29, 32, 34, 45, 46, 49, 50, 68, 70, 72, 74, 75, 75, 77, 102, 119, 123, 133, 134, 136, 140, 150, 150, 156, 159, 175, 179, 189, 200, 209, 238, 239, 720, 721, 726, 726, 732, 733, 734, 734, 803, 806, 813, 821, 1067, 1069, 1072, 1073, 1322, 1334, 1349, 1356, 1381, 1434, 1448, 1516], "ζ = 1/2*": [6, 9, 22, 25, 26, 36, 37, 43, 46, 50, 52, 65, 68, 71, 73, 75, 75, 77, 102, 118, 122, 132, 135, 137, 140, 150, 151, 156, 159, 174, 180, 189, 201, 208, 238, 239, 719, 721, 726, 726, 732, 733, 734, 735, 803, 806, 813, 821, 1067, 1069, 1072, 1073, 1322, 1334, 1349, 1356, 1382, 1434, 1448, 1516], "ζ = 1": [11, 14, 16, 21, 37, 41, 42, 44, 44, 51, 54, 59, 63, 71, 72, 74, 76, 77, 102, 118, 121, 133, 134, 138, 139, 150, 153, 155, 159, 174, 180, 189, 202, 208, 238, 239, 720, 721, 726, 726, 732, 733, 734, 735, 802, 806, 813, 821, 1068, 1069, 1072, 1073, 1322, 1334, 1349, 1355, 1382, 1434, 1448, 1516]}, "(0, ζ, 0)": {"ζ = 0": [0, 0, 0, 28, 29, 32, 35, 46, 49, 50, 56, 61, 68, 70, 73, 75, 77, 88, 102, 123, 129, 133, 136, 140, 141, 144, 150, 156, 160, 171, 179, 187, 196, 200, 238, 239, 720, 721, 726, 726, 732, 733, 734, 734, 804, 806, 813, 821, 1067, 1069, 1072, 1073, 1322, 1349, 1353, 1371, 1381, 1390, 1448, 1491], "ζ = 1/2*": [28, 29, 34, 34, 36, 38, 41, 45, 52, 61, 62, 64, 65, 70, 79, 91, 94, 97, 102, 118, 125, 129, 134, 134, 141, 148, 150, 154, 175, 180, 188, 196, 196, 200, 200, 238, 721, 722, 726, 726, 731, 733, 734, 734, 805, 805, 813, 821, 1068, 1068, 1072, 1073, 1341, 1348, 1348, 1369, 1383, 1393, 1445, 1453], "ζ = 1": [11, 14, 16, 21, 37, 41, 42, 44, 44, 51, 54, 59, 63, 71, 72, 74, 76, 77, 102, 118, 121, 133, 134, 138, 139, 150, 153, 155, 159, 174, 180, 189, 202, 208, 238, 239, 720, 721, 726, 726, 732, 733, 734, 735, 802, 806, 813, 821, 1068, 1069, 1072, 1073, 1322, 1334, 1349, 1355, 1382, 1434, 1448, 1516]}, "(0, 0, ζ)": {"ζ = 0": [0, 0, 0, 28, 29, 32, 34, 45, 46, 49, 50, 61, 69, 70, 75, 75, 77, 89, 102, 119, 123, 133, 134, 136, 140, 150, 156, 158, 159, 174, 179, 190, 200, 201, 238, 239, 720, 721, 726, 726, 732, 733, 734, 734, 803, 806, 815, 821, 1068, 1069, 1072, 1073, 1322, 1334, 1349, 1381, 1385, 1407, 1448, 1491], "ζ = 1/4*": [13, 20, 27, 36, 38, 43, 46, 46, 49, 51, 56, 64, 69, 74, 76, 76, 77, 97, 108, 118, 122, 126, 132, 140, 140, 148, 159, 161, 167, 167, 177, 194, 208, 212, 228, 239, 720, 721, 724, 725, 731, 732, 734, 734, 802, 806, 816, 820, 1067, 1069, 1072, 1073, 1324, 1333, 1353, 1376, 1386, 1416, 1448, 1475], "ζ = 1/2": [26, 26, 32, 33, 38, 42, 47, 49, 57, 58, 58, 70, 73, 73, 76, 78, 84, 90, 119, 120, 126, 128, 131, 138, 145, 145, 160, 164, 171, 172, 172, 206, 207, 217, 220, 239, 720, 720, 724, 724, 730, 731, 734, 734, 802, 806, 819, 819, 1068, 1069, 1072, 1072, 1329, 1329, 1358, 1369, 1387, 1423, 1453, 1455]}}, "density_of_states": {"bin_width_cm-1": 100, "percent_of_modes": [30, 23, 7, 0, 0, 0, 0, 13, 7, 0, 7, 0, 0, 9, 4, 0]}, "mean_frequency_cm-1": 473, "mean_frequency_by_element_cm-1": {"Cs": 54, "Ag": 72, "N": 926, "O": 459}, "debye_temperature_of_the_mean_frequency_K": 908, "widest_gap_cm-1": 480, "branch_groups": [{"branches": 36, "range_cm-1": [0, 239], "kinetic_energy_percent": {"O": 59, "Ag": 17, "Cs": 17}}, {"branches": 8, "range_cm-1": [719, 735], "kinetic_energy_percent": {"O": 94}}, {"branches": 2, "range_cm-1": [802, 806], "kinetic_energy_percent": {"N": 78, "O": 22}}, {"branches": 2, "range_cm-1": [813, 821], "kinetic_energy_percent": {"N": 77, "O": 23}}, {"branches": 4, "range_cm-1": [1067, 1073], "kinetic_energy_percent": {"O": 99}}, {"branches": 8, "range_cm-1": [1322, 1516], "kinetic_energy_percent": {"N": 71, "O": 29}}], "zero_point_energy_meV_per_atom": 88.0, "vibrational_free_energy_meV_per_atom": {"50 K": 87, "100 K": 82, "200 K": 64, "298 K": 38, "600 K": -73, "1000 K": -270}, "vibrational_entropy_J_per_K_mol_atoms": {"50 K": 5.9, "100 K": 12.7, "200 K": 22.0, "298 K": 28.2, "600 K": 41.5, "1000 K": 52.9}, "isochoric_heat_capacity_J_per_K_mol_atoms": {"50 K": 7.7, "100 K": 11.9, "200 K": 14.7, "298 K": 16.8, "600 K": 21.1, "1000 K": 23.2}, "isochoric_specific_heat_at_298_K_J_per_g_K": 0.46, "mean_on_site_force_constant_N_per_m": {"Cs": 28, "Ag": 58, "N": 916, "O": 367}, "rms_displacement_along_one_axis_at_298_K_Å": null, "rms_displacement_along_one_axis_at_0_K_Å": null, "rms_displacement_by_axis_at_298_K_Å": null}, "ground_state": {"method": "r²SCAN", "program": "dft", "energy_above_hull_meV_per_atom": 0, "magnetic_order": "none"}, "notes_on_the_results": {"notes": ["The mode of 11 cm⁻¹ at the zone-boundary point q = (1, 0, 0) is within the calculation's noise of zero, and so might be imaginary.", "The zone's boundary is listed only where a wave doubles the cell. The softest mode there has 62% of its kinetic energy on Cs and 23% on O, and moves the atoms mostly along c.", "A mode at Γ or on the zone's boundary is too soft, beside the calculation's noise, to be sure of its frequency or that it's real, so the displacements are unsettled and may be far off, and the sums at 50 to 200 K are less sure than the rest."]}, "run_times": {"this_property": ["r²SCAN single point (20 atoms, 72 k-points): 24 s on 4 vCPUs (AMD EPYC).", "r²SCAN single point, 155 runs: from 10 s (20 atoms, 72 k-points) to 49 s (40 atoms, 36 k-points) on 16 vCPUs, summing to 55 min.", "r²SCAN DFPT permittivity and Born charges with their ground state (20 atoms, 36 k-points, further k-points of its own for the field's response): 18 s on 16 vCPUs (AMD EPYC).", "phonopy, phonon spectrum and thermal properties from given force constants (20 atoms): 10 s on 4 vCPUs (AMD EPYC).", "phonopy, phonon density of states from given force constants (20 atoms): 5 s on 4 vCPUs (AMD EPYC).", "phonopy, phonon dispersion from given force constants (20 atoms): 2 s on 4 vCPUs (AMD EPYC).", "Together these used 15 vCPU-hours."]}}